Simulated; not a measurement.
{"formula": "FeV2S4", "space_group": "C2/m", "property": "phonon spectrum", "method": {"name": "harmonic phonons by finite displacements in r²SCAN", "program": "The DFT code for the forces and phonopy 4.13 for the interpolation, with our own scripts for the force constants and sums", "known_error": "Our tests against measurement had no spectrum whose electrons changed their state."}, "notes": ["Wavevectors q are in the reciprocal axes of the conventional cell.", "The remaining notes are on the crystal's structure and ground state.", "r²SCAN can give a metal moments that are too large, or that the real one lacks, and can choose the wrong order."], "caution": "Some of these results are doubtful; see the notes after them.", "values": {"has_imaginary_modes": null, "highest_frequency_cm-1": null, "mean_frequency_cm-1": null, "zero_point_energy_meV_per_atom": null, "vibrational_entropy_J_per_K_mol_atoms": null, "isochoric_heat_capacity_J_per_K_mol_atoms": null}, "structure": {"cell": {"a": 12.675, "b": 3.466, "c": 5.897, "beta": 115.96}, "sites": [["Fe", "2a", 0, 0, 0], ["V", "4i", 0.2594, 0, 0.2923], ["S", "4i", 0.119, 0, 0.454], ["S", "4i", 0.3621, 0, 0.0195]], "relaxed_in": "r²SCAN", "starting_structure": "a calculated one from the Materials Project"}, "ground_state": {"method": "r²SCAN", "program": "dft", "energy_above_hull_meV_per_atom": 26, "magnetic_order": "ferrimagnetic"}, "notes_on_the_results": {"notes": ["The spectrum isn't settled, since shifts of the atoms by about 0.003 Å changed the energy or the moments by more than harmonic forces allow.", "So the following numbers, which the forces give all the same, don't count as values. They may be far off, and show neither that the crystal is stable nor that it would distort. They were found by frozen waves at 12 distinct wavevectors, interpolated by phonopy from a superlattice that is at least 11 Å across. The lowest mode is 345i cm⁻¹ at q = (1, 1/3, 0).", "At Γ the optical modes are at 160i, 112, 148, 170, 180, 202, 221, 227, 235, 268, 275, 291, 292, 297, 328, 333, 352 and 383 cm⁻¹. The whole spectrum's top is 420 cm⁻¹.", "On the zone's boundary, where a wave doubles the cell, the lowest mode at each point is 177i cm⁻¹ at q = (1, 0, 1/2), 49i cm⁻¹ at q = (1, 0, 0), 86 cm⁻¹ at q = (1/2, 1/2, 0), 88 cm⁻¹ at q = (0, 0, 1/2) and 97 cm⁻¹ at q = (1/2, 1/2, 1/2).", "With every imaginary mode, which is 5.3% of all, taken as a real one of the same size, the sums over the zone give a mean frequency of 231 cm⁻¹, a zero-point energy of 43.0 meV per atom, and at 298 K an entropy of 26.3 and a heat capacity of 22.2 J/(K·mol of atoms).", "The remaining notes are on the crystal's structure and ground state.", "The ground state's bands, in r²SCAN, touch or overlap only slightly, and that functional can close a real gap."]}, "run_times": {"this_property": ["r²SCAN single point, 117 runs (spin-polarised): from 51 s (7 atoms, 864 k-points) to 29 min (42 atoms, 144 k-points) on 16 vCPUs, summing to 11 h.", "phonopy, phonon spectrum and thermal properties from given force constants (7 atoms): 2 s on 4 vCPUs (Intel Xeon).", "Together these used 183 vCPU-hours."]}}